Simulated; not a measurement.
{"material": "amorphous Hf₇₆Ta₁₀Ti₈Nb₆ oxide", "family": "amorphous high-κ oxides", "design": {"base": "Hf", "second": "Ta", "second_percent": 10, "third": "Nb", "third_percent": 6, "fourth": "Ti", "fourth_percent": 8, "nitrogen": 0}, "nominal_atomic_percent": {"Hf": 24.68, "Nb": 1.95, "O": 67.53, "Ta": 3.25, "Ti": 2.6}, "method": "One cell of this glass, which learned potentials quenched from the melt and DFT then relaxed. One cell's values scatter about the glass's. Springs kept the hot anions from pairing. So fast a quench leaves more disorder than a real glass has, and the composition may really crystallise or unmix. VASP then calculated the cells in r²SCAN+rVV10 at one k-point, without spin. A cell counts as relaxed if no force is over 0.15 eV/Å. A learned potential proposes how the ions follow a strain or a field, and directions in which it slides are pinned. That can leave one cell's modulus a fifth too high. The moduli are Voigt's averages, an upper bound. Neighbours are counted within 1.32 times the cation's usual distance to its three nearest anions, and their means are over the cations. The mean bond length averages each kind of bond's median. The formation energy is from the elements' crystals and molecules, whose runs had their own cutoff and k-meshes, with no correction. The electrons' responses are plain r²SCAN's. The spectrum is of independent electrons on a finer mesh, with the empty bands raised by HSE06's shift. Tauc's line is fitted where α is 30,000 to 200,000 per cm, and no gap is given where it ends well below the cells' lowest transitions. The index is at 633 nm, from ε∞ in a finite field, with that spectrum's dispersion.", "check_against_measurements": {"summary": "Against measurements on dense films and bulk glasses of oxides and oxynitrides, this method's mean error, and its root-mean-square error in a change, were: density 1% low and 5% (45 cases); Young's modulus 18% low and 21% (29 cases); index 1% high and 3% (34 cases); dielectric constant κ 3% low and 37% (76 cases); Tauc gap 13% low and 23% (31 cases, and 1 with no value). Over amorphous materials of all sorts, they were 1% high and 2% for 50 bond lengths, and 1% high and 13% for 53 coordination numbers. No formation energy or thermal conductivity was compared.", "properties": {"density": {"bar": "met", "least_change_taken_as_resolved": "12%"}, "Young's modulus": {"bar": "missed, with an error in a change of 21% (23% among films), against a bar of 11% and 64% for predicting no change", "least_change_taken_as_resolved": "26%"}, "refractive index": {"bar": "missed, with an error in a change of 4.1% among films, against a bar of 3.5% and 19% for predicting no change", "least_change_taken_as_resolved": "7%"}, "dielectric constant κ": {"bar": "missed, with an error in a change of 37% (45% among films), against a bar of 15% and 90% for predicting no change", "least_change_taken_as_resolved": "57%"}, "Tauc gap": {"bar": "missed, with an error in a change of 23%, against a bar of 9% and 39% for predicting no change", "least_change_taken_as_resolved": "26%"}, "mean bond length": {"bar": "missed, with an error in a change of 2.7% among films, against a bar of 2% and 22% for predicting no change", "least_change_taken_as_resolved": "4%"}, "mean coordination number": {"bar": "missed, with an error in a change of 13% (15% among films), against a bar of 10% and 69% for predicting no change", "least_change_taken_as_resolved": "17%"}}}, "atoms_in_the_cell": {"Hf": 24, "Nb": 2, "O": 67, "Ta": 4, "Ti": 2}, "density_g_per_cm3": 8.509, "youngs_modulus_gpa": 142.214, "mean_coordination": 6.406, "mean_bond_length_angstrom": 2.083, "formation_energy_ev_per_atom": -3.53, "static_dielectric_constant": 18.574, "refractive_index": 2.116, "tauc_gap_ev": 4.479, "bulk_modulus_gpa": 118.024, "shear_modulus_gpa": 54.733, "electronic_dielectric_constant": 4.326, "hse06_gap_between_levels_at_gamma_ev": 4.394, "failures": [], "structure_from_the_learned_potential": {"cubic_cell_side_angstrom": 10.763, "positions_angstrom": {"Hf": [[8.348, 6.556, 1.142], [9.23, 10.207, 5.669], [9.038, 5.524, 4.485], [9.959, 2.48, 5.911], [3.015, 7.995, 7.957], [0.743, 8.596, 0.341], [2.766, 0.18, 0.802], [7.627, 4.54, 7.247], [0.291, 10.524, 8.489], [8.118, 1.738, 8.662], [10.562, 3.995, 1.925], [6.886, 9.108, 3.53], [2.667, 5.908, 2.553], [1.867, 5.739, 9.999], [9.074, 7.754, 8.65], [5.938, 7.099, 6.651], [2.273, 0.677, 6.159], [4.957, 2.88, 6.412], [5.015, 5.114, 9.807], [6.039, 0.714, 0.416], [3.551, 3.033, 1.49], [9.867, 4.589, 9.444], [6.066, 4.359, 3.814], [7.417, 1.452, 3.696]], "Nb": [[3.72, 8.445, 4.331], [3.383, 1.833, 8.928]], "O": [[2.39, 5.479, 4.542], [6.114, 5.673, 8.161], [9.853, 9.138, 7.268], [7.315, 8.33, 7.583], [7.249, 10.562, 4.893], [7.814, 3.784, 9.387], [7.655, 1.795, 0.048], [1.769, 1.455, 8.105], [9.925, 8.221, 1.751], [7.495, 5.632, 3.183], [1.935, 7.832, 3.525], [1.563, 10.338, 10.099], [0.602, 4.254, 0.133], [3.185, 2.695, 5.331], [8.768, 8.587, 4.181], [5.909, 2.419, 4.636], [3.076, 10.072, 4.855], [7.031, 0.122, 2.268], [0.167, 0.602, 6.484], [5.328, 3.186, 0.122], [4.153, 3.47, 8.393], [4.856, 9.402, 3.009], [10.49, 6.868, 4.938], [4.376, 4.344, 2.836], [8.915, 4.414, 0.827], [10.275, 1.99, 1.925], [2.568, 2.212, 10.639], [0.966, 10.104, 1.803], [6.895, 0.052, 9.092], [9.926, 5.937, 2.596], [2.168, 1.438, 2.32], [7.638, 7.968, 10.063], [3.445, 6.044, 8.719], [1.612, 7.712, 9.416], [0.129, 9.881, 4.246], [10.469, 3.9, 4.11], [1.827, 3.963, 2.557], [2.086, 9.69, 7.357], [4.813, 6.972, 10.671], [4.303, 6.993, 2.8], [0.749, 5.127, 8.547], [5.746, 8.089, 4.879], [7.076, 3.065, 2.424], [9.005, 5.858, 8.015], [7.623, 6.205, 5.893], [0.829, 3.645, 6.341], [9.38, 1.185, 4.21], [6.692, 5.41, 0.369], [4.504, 1.211, 1.619], [10.127, 9.127, 9.774], [4.285, 0.482, 9.916], [8.277, 3.758, 5.334], [8.551, 1.037, 6.737], [1.111, 1.698, 4.566], [4.097, 1.118, 7.134], [6.631, 2.728, 7.432], [5.447, 4.793, 5.728], [3.687, 7.507, 6.075], [9.735, 6.516, 10.341], [4.908, 8.457, 8.226], [6.864, 7.855, 1.91], [1.521, 6.741, 1.1], [3.341, 4.864, 0.465], [9.36, 3.313, 7.682], [9.896, 1.14, 9.215], [5.78, 9.502, 0.211], [3.194, 8.973, 0.944]], "Ta": [[1.726, 3.774, 4.752], [0.456, 0.795, 2.984], [4.903, 8.147, 1.274], [10.662, 8.087, 3.539]], "Ti": [[6.433, 9.065, 9.166], [7.225, 3.591, 0.534]]}}, "structure_relaxed_by_dft": {"cubic_cell_side_angstrom": 10.747, "positions_angstrom": {"Hf": [[8.344, 6.593, 1.112], [9.24, 10.17, 5.641], [9.018, 5.557, 4.519], [9.937, 2.464, 5.906], [2.988, 7.977, 7.939], [0.708, 8.577, 0.323], [2.742, 0.177, 0.796], [7.595, 4.538, 7.235], [0.3, 10.504, 8.461], [8.114, 1.73, 8.644], [10.537, 4.025, 1.949], [6.889, 9.091, 3.529], [2.681, 5.884, 2.533], [1.852, 5.729, 9.988], [9.07, 7.744, 8.626], [5.907, 7.109, 6.666], [2.271, 0.68, 6.13], [4.949, 2.866, 6.406], [4.997, 5.093, 9.796], [6.034, 0.72, 0.427], [3.524, 3.008, 1.505], [9.861, 4.571, 9.418], [6.082, 4.346, 3.809], [7.409, 1.446, 3.698]], "Nb": [[3.728, 8.426, 4.326], [3.375, 1.814, 8.908]], "O": [[2.409, 5.467, 4.522], [6.097, 5.671, 8.16], [9.852, 9.102, 7.237], [7.306, 8.321, 7.58], [7.265, 10.534, 4.886], [7.814, 3.777, 9.388], [7.651, 1.799, 0.045], [1.76, 1.449, 8.071], [9.869, 8.226, 1.722], [7.509, 5.628, 3.171], [1.939, 7.83, 3.52], [1.577, 10.296, 10.051], [0.588, 4.262, 0.149], [3.179, 2.674, 5.328], [8.76, 8.521, 4.181], [5.905, 2.406, 4.643], [3.072, 10.054, 4.841], [7.018, 0.118, 2.267], [0.171, 0.584, 6.447], [5.328, 3.171, 0.133], [4.145, 3.466, 8.386], [4.861, 9.388, 3.01], [10.511, 6.861, 4.98], [4.386, 4.331, 2.829], [8.89, 4.465, 0.864], [10.241, 2.031, 1.935], [2.563, 2.206, 10.62], [0.931, 10.11, 1.751], [6.896, 0.051, 9.08], [9.96, 6.003, 2.644], [2.155, 1.438, 2.316], [7.633, 7.931, 10.056], [3.436, 6.043, 8.714], [1.57, 7.693, 9.38], [0.119, 9.857, 4.195], [10.447, 3.92, 4.118], [1.818, 3.955, 2.558], [2.072, 9.675, 7.331], [4.783, 6.94, 10.678], [4.304, 6.984, 2.808], [0.754, 5.095, 8.517], [5.74, 8.085, 4.883], [7.076, 3.053, 2.431], [8.977, 5.842, 8.015], [7.598, 6.213, 5.893], [0.831, 3.612, 6.35], [9.373, 1.181, 4.2], [6.682, 5.407, 0.339], [4.486, 1.195, 1.618], [10.083, 9.14, 9.749], [4.281, 0.473, 9.903], [8.252, 3.768, 5.318], [8.548, 1.031, 6.716], [1.1, 1.707, 4.543], [4.094, 1.104, 7.123], [6.619, 2.721, 7.442], [5.462, 4.77, 5.734], [3.693, 7.488, 6.074], [9.769, 6.529, 10.318], [4.89, 8.439, 8.232], [6.85, 7.846, 1.902], [1.515, 6.746, 1.106], [3.324, 4.848, 0.474], [9.326, 3.315, 7.661], [9.908, 1.168, 9.179], [5.778, 9.491, 0.205], [3.191, 8.965, 0.967]], "Ta": [[1.715, 3.765, 4.75], [0.431, 0.794, 2.972], [4.902, 8.142, 1.274], [10.657, 8.014, 3.513]], "Ti": [[6.425, 9.053, 9.157], [7.226, 3.598, 0.524]]}}, "run_times": ["melt and quench on the learned potential PET-MAD-S 1.6 (with VASP's single points, to correct its pressure), 6 runs (98 to 102 atoms): 4,747 to 10,712 s each on 4 vCPUs (AMD EPYC, Intel Xeon).", "r²SCAN+rVV10 relaxation in VASP, 6 runs (98 to 102 atoms): 301 to 1,433 s each on 16 vCPUs (AMD EPYC, Intel Xeon).", "r²SCAN response to a field in VASP, 4 runs (98 to 102 atoms): 1,300 to 3,506 s each on 16 vCPUs (AMD EPYC, Intel Xeon).", "r²SCAN+rVV10 force constants in VASP, 4 runs (98 to 102 atoms): 823 to 995 s each on 16 vCPUs (Intel Xeon).", "r²SCAN+rVV10 elastic constants in VASP, 6 runs (98 to 102 atoms): 1,390 to 3,263 s each on 16 vCPUs (AMD EPYC, Intel Xeon).", "HSE06 levels in VASP, 4 runs (98 to 102 atoms): 156 to 314 s each on 16 vCPUs (Intel Xeon).", "r²SCAN optical spectrum in VASP, 4 runs (98 to 102 atoms): 673 to 808 s each on 16 vCPUs (AMD EPYC, Intel Xeon)."]}